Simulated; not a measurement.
{"formula": "MoNi4Rh", "space_group": "F-43m", "property": "Bader charges", "method": {"name": "r²SCAN, with Bader's analysis of the density", "program": "our DFT code", "known_error": "In our tests on over 100 crystals, our DFT code's and VASP's mean charges of an element differed by 0.01 e in the median, and by about 0.3 e at most, in perchlorates, where our DFT code's match a calculation with all the electrons."}, "notes": ["A Bader charge is not an oxidation state: in a salt it's usually smaller, and in an alloy it also counts how the atoms share the space.", "Our own script averages the atoms' charges, and gives any maximum of the density on a bond between two like atoms of a non-metal or metalloid to those atoms.", "Electrons between the atoms, as in an electride, count as an atom's unless the density has a maximum there."], "caution": "The crystal's structure or ground state is in some doubt; see the notes after the results.", "structure": {"cell": {"a": 6.546}, "sites": [["Mo", "4a", 0, 0, 0], ["Ni", "16e", 0.6248, 0.6248, 0.6248], ["Rh", "4c", 0.25, 0.25, 0.25]], "relaxed_in": "r²SCAN", "starting_structure": "a calculated one from the Alexandria database"}, "values": {"mean_charges_e": {"Mo": 0.95, "Ni": -0.14, "Rh": -0.38}, "mean_basin_volumes_Å3": {"Mo": 13.5, "Ni": 10.3, "Rh": 15.3}}, "ground_state": {"method": "r²SCAN", "program": "our DFT code", "energy_above_hull_meV_per_atom": 41, "magnetic_order": "ferromagnetic"}, "notes_on_the_results": {"notes": ["The remaining notes are on the crystal's structure and ground state.", "DFT often gives a metal weak moments that the real one lacks, so this one's may not be real."]}, "run_times": {"this_property": ["Our DFT code, r²SCAN single point with Bader charges (6 atoms, 12×12×12 k-mesh, spin-polarised): 68 s on 4 vCPUs (AMD EPYC)."]}}